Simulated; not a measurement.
{"formula": "PbAlO(BO3)", "space_group": "Pnma", "property": "the elastic constants, and the bulk, shear and Young's moduli, in HSE06+D3", "method": {"name": "small strains in HSE06, starting from the crystal as relaxed in HSE06+D3", "program": "dft", "run_in": "HSE06+D3", "as_run": ["The DFT code strained the relaxed crystal in HSE06+D3. Its stresses are corrected for a coarse k-mesh by runs of r²SCAN+rVV10."], "by_quantity": ["bulk modulus: HSE06+D3, Hill's mean"], "in_general": "The crystal is relaxed in HSE06, with D3 dispersion if its ground state is in HSE06+D3 or has layers, chains or molecules, and strained slightly along each independent direction, in its magnetic order. Each cell's atoms are relaxed on a coarse k-mesh, and r²SCAN's change of stress on a fine one corrects for that, except in magnetic, correlated or nearly gapless insulators. The moduli are Hill's means at 0 K. The DFT code relaxes the crystal and each strained cell's atoms, and gives the stresses. Our own scripts combine them and fit the constants."}, "notes": ["The DFT code strained the relaxed crystal in HSE06+D3. Its stresses are corrected for a coarse k-mesh by runs of r²SCAN+rVV10."], "caution": "Some of these results are doubtful; see the notes after them.", "structure": {"cell": {"a": 6.918, "b": 5.703, "c": 7.991}, "sites": [["Pb", "4c", 0.0622, 0.25, 0.3631], ["Al", "4a", 0, 0, 0], ["B", "4c", 0.2714, 0.25, 0.7578], ["O", "4c", 0.1654, 0.25, 0.9026], ["O", "4c", 0.3991, 0.25, 0.3885], ["O", "8d", 0.1731, 0.5427, 0.1851]], "relaxed_in": "HSE06+D3", "starting_structure": "a measured one from the Crystallography Open Database"}, "values": {"bulk_modulus_in_HSE06+D3_in_GPa": 96, "shear_modulus_in_HSE06+D3_in_GPa": 57, "Young's_modulus_in_HSE06+D3_in_GPa": 143}, "notes_on_the_results": {"notes": ["Elastic constants in GPa (atoms relaxed under strains of about 1%, x along a and y in the plane of a and b): C₁₁ = 97.4, C₁₂ = 41.5, C₁₃ = 94.0, C₂₂ = 258, C₂₃ = 80.1, C₃₃ = 165, C₄₄ = 99.4, C₅₅ = 84.8, C₆₆ = 65.6.", "A polycrystal, by Hill's mean: bulk modulus 95.6 GPa, shear modulus 57.1 GPa, Young's modulus 143 GPa, Poisson's ratio 0.25. The crystal is so anisotropic that the mean is only a rough guide, since Reuss's and Voigt's bounds put the shear modulus between 43.9 and 70.3 GPa.", "Held at HSE06+D3's lattice and not its own, and with its atoms relaxed, r²SCAN+rVV10 gives a bulk modulus of 99.1 GPa and a shear modulus of 57.0 GPa."]}, "run_times": {"this_calculation": ["r²SCAN+rVV10 relaxation in a fixed cell for the elastic constants, 7 runs (28 atoms, 72 k-points): from 15 s to 31 s (both of those: 6 steps) on 16 vCPUs, summing to 3.0 min.", "HSE06+D3 relaxation in a fixed cell for the elastic constants, 6 runs (28 atoms, 12 k-points): from 25 s (3 steps) to 33 s (4 steps) on 16 vCPUs, summing to 2.7 min.", "r²SCAN+rVV10 single point for the elastic constants, 6 runs (28 atoms, 12 k-points): 11 to 12 s each on 4 vCPUs (AMD EPYC), summing to 69 s.", "r²SCAN+rVV10 single point for the elastic constants, 6 runs (28 atoms, 72 k-points): 6 to 13 s each on 16 vCPUs, summing to 59 s.", "Together these used 1.9 vCPU-hours."]}}